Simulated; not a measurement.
{"formula": "B6O", "space_group": "R-3m", "property": "Seebeck coefficient against doping and temperature", "of": {"carriers": "holes"}, "method": {"name": "Boltzmann equation at a constant relaxation time, on r²SCAN's bands with spin–orbit coupling", "program": "The DFT code and BoltzTraP2 26.3.1"}, "notes": ["BoltzTraP2 interpolated the bands from 241 k-points that symmetry leaves distinct, and misses further points near the edges by about 1 meV.", "Each mass is that of one parabolic band with as many holes and the same conductivity or Seebeck coefficient.", "The values without an axis are for grains of all orientations side by side.", "While one sign of carrier conducts, the coefficient depends on how the relaxation time changes with energy, and not on its length. The second set of values has scattering in proportion to the density of states, which in doped crystals missed measurements by more, nearly always falling short, and sometimes had the wrong sign.", "Doping only moves the Fermi level in the static crystal's bands, which is crude at 10²¹ per cm³. Phonon drag and polarons are left out, and whether the crystal can be so doped or so heated isn't calculated.", "The remaining notes are on the crystal's structure and ground state.", "The gap in r²SCAN is typically 20 to 30% too narrow, by our tests."], "caution": "Some of these results are doubtful; see the notes after them.", "structure": {"cell": {"a": 5.372, "c": 12.28}, "sites": [["B", "18h", 0.1105, 0.8895, 0.3875], ["B", "18h", 0.1581, 0.8419, 0.1404], ["O", "6c", 0, 0, 0.1218]], "relaxed_in": "r²SCAN", "starting_structure": "a measured one from the Crystallography Open Database"}, "values": {"net_doping_per_cm3": [1e+18, 1e+19, 1e+20, 1e+21], "seebeck_coefficient_microvolt_per_K": {"300 K": [525, 331, 156, 52], "600 K": [634, 437, 247, 113], "900 K": [710, 512, 319, 162]}, "seebeck_coefficient_with_scattering_by_density_of_states_microvolt_per_K": {"300 K": [419, 234, 104, 8], "600 K": [550, 354, 175, 31], "900 K": [615, 418, 227, 66]}, "seebeck_coefficient_by_axis_microvolt_per_K": {"a": {"300 K": [525, 331, 156, 49], "600 K": [631, 434, 244, 103], "900 K": [700, 503, 309, 148]}, "c": {"300 K": [526, 331, 156, 56], "600 K": [637, 440, 251, 124], "900 K": [719, 521, 329, 174]}}, "conductivity_over_relaxation_time_1e18_per_ohm_m_s": {"300 K": [0.052, 0.52, 5.1, 45], "600 K": [0.05, 0.49, 4.9, 44], "900 K": [0.046, 0.46, 4.5, 41]}, "conductivity_over_relaxation_time_by_axis_1e18_per_ohm_m_s": {"a": {"300 K": [0.042, 0.41, 4.1, 36], "600 K": [0.039, 0.39, 3.8, 33], "900 K": [0.035, 0.35, 3.5, 30]}, "c": {"300 K": [0.074, 0.74, 7.3, 65], "600 K": [0.07, 0.7, 7.0, 65], "900 K": [0.067, 0.67, 6.6, 63]}}, "fermi_level_below_the_valence_band_top_eV": {"300 K": [-0.08, -0.02, 0.06, 0.25], "600 K": [-0.23, -0.11, 0.02, 0.23], "900 K": [-0.41, -0.23, -0.05, 0.19]}, "conductivity_mass_in_electron_masses": {"300 K": [0.54, 0.54, 0.55, 0.62], "600 K": [0.57, 0.57, 0.58, 0.65], "900 K": [0.62, 0.62, 0.62, 0.69]}, "seebeck_mass_in_electron_masses": {"300 K": [1.3, 1.3, 1.4, 1.8], "600 K": [1.5, 1.5, 1.5, 2.1], "900 K": [1.8, 1.8, 1.8, 2.3]}, "highest_power_factor_over_relaxation_time_1e10_W_per_m_K2_s": {"300 K": 13, "600 K": 56, "900 K": 110}, "doping_at_that_power_factor_per_cm3": {"300 K": 2e+20, "600 K": 1e+21, "900 K": 1e+21}, "seebeck_coefficient_at_that_power_factor_microvolt_per_K": {"300 K": 127, "600 K": 113, "900 K": 162}, "gap_of_these_bands_eV": 2.13}, "ground_state": {"method": "r²SCAN", "program": "dft", "energy_above_hull_meV_per_atom": 0, "magnetic_order": "none"}, "notes_on_the_results": {"notes": ["The bands have a gap of 2.13 eV, against a gap of 2.13 eV without spin–orbit coupling.", "Within 0.3 eV of their top, the valence bands have maxima at the zone-boundary point k = (0, 0, 1.5) (one valley) and at the zone-boundary point k = (0, 0.5, 1) (3 valleys, 0.03 eV lower). Here k is in the reciprocal axes of the conventional cell. Valleys with a barrier of under 15 meV between them count as one.", "The highest power factor is sought among the dopings of 10¹⁷ to 10²¹ per cm³ that give the coefficient the carriers' own sign, and leave the Fermi level within 0.5 eV of the gap. At 600 and 900 K it is still rising at one of those limits."], "on_the_method": {"known_error": "In our only tests with gaps over 1 eV in r²SCAN, on three oxides and TiCoSb, whose gaps reach 2.2 eV, it fell short of all 14 measured coefficients, typically by a third."}}, "run_times": {"this_property": ["r²SCAN+SOC single point with band energies, 3 runs (14 atoms, 108 k-points): from 7 s (bands at 49 k-points) to 13 s (bands at 159 k-points) on 16 vCPUs (AMD EPYC), summing to 28 s.", "BoltzTraP2, band interpolation and Boltzmann transport (14 atoms, 3 bands, 241 irreducible k-points): 7 s on 4 vCPUs (AMD EPYC).", "BoltzTraP2, band interpolation and search for valleys (14 atoms, 3 bands, 241 irreducible k-points): 4 s on 4 vCPUs (AMD EPYC).", "Together these used 8.2 vCPU-minutes."]}}